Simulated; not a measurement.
{"formula": "VFeRh4Zn2", "space_group": "P4/mmm", "property": "Bader charges", "method": {"name": "r²SCAN, with Bader's analysis of the density", "program": "our DFT code", "known_error": "In our tests on over 100 crystals, our DFT code's and VASP's mean charges of an element differed by 0.01 e in the median, and by about 0.3 e at most, in perchlorates, where our DFT code's match a calculation with all the electrons."}, "notes": ["A Bader charge is not an oxidation state: in a salt it's usually smaller, and in an alloy it also counts how the atoms share the space.", "Our own script averages the atoms' charges, and gives any maximum of the density on a bond between two like atoms of a non-metal or metalloid to those atoms.", "Electrons between the atoms, as in an electride, count as an atom's unless the density has a maximum there.", "The remaining notes are on the crystal's structure and ground state.", "r²SCAN can give a metal moments that are too large, or that the real one lacks, and can choose the wrong order."], "values": {"mean_charges_e": {"V": 1.29, "Fe": 0.74, "Rh": -0.69, "Zn": 0.37}, "mean_basin_volumes_Å3": {"V": 9.2, "Fe": 10.2, "Rh": 16.5, "Zn": 10.5}}, "structure": {"cell": {"a": 4.206, "c": 6.015}, "sites": [["V", "1a", 0, 0, 0], ["Fe", "1d", 0.5, 0.5, 0.5], ["Rh", "4i", 0, 0.5, 0.2483], ["Zn", "1b", 0, 0, 0.5], ["Zn", "1c", 0.5, 0.5, 0]], "relaxed_in": "r²SCAN", "starting_structure": "a calculated one from the Open Quantum Materials Database"}, "ground_state": {"method": "r²SCAN", "program": "our DFT code", "energy_above_hull_meV_per_atom": 0, "magnetic_order": "ferromagnetic"}, "run_times": {"this_property": ["Our DFT code, r²SCAN single point with Bader charges (8 atoms, 810 k-points, spin-polarised): 74 s on 4 vCPUs (AMD EPYC)."]}}